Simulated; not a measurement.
{"formula": "La3Ag2In4", "space_group": "C2/m", "property": "surface energy and work function", "of": {"face": "(0 0 1)", "termination": "In, with La at 0.12 Å beneath it as cut"}, "method": {"name": "r²SCAN on a slab", "program": "dft", "known_error": "In our r²SCAN tests, work functions were 0.2 eV too low on average and up to 0.7 (37 faces of 16 crystals), and five elements' mean surface energies within 21% of measurement; compounds' are untested."}, "notes": ["The surface stress is rough: in our test on one face of a metal, it went from 0.8 to 1.9 N/m with the mesh and the thickness.", "The cut breaks 14.0 La–In (3.54 Å), 7.0 La–Ag (3.33 Å), 3.5 In–In (2.94 Å) and 3.5 La–La (3.87 Å) bonds per nm², for the two new faces together.", "The slab is bare and stoichiometric. A learned potential (PET-OMat) chose its cut and starting positions, from which r²SCAN relaxed it. A reconstruction may have been missed, and no other thickness was tried."], "caution": "Some of these results are doubtful; see the notes after them.", "structure": {"cell": {"a": 11.604, "b": 4.928, "c": 9.397, "beta": 114.39}, "sites": [["La", "2a", 0, 0, 0], ["La", "4i", 0.3257, 0, 0.3481], ["Ag", "4i", 0.4002, 0, 0.7304], ["In", "4i", 0.0298, 0, 0.3626], ["In", "4i", 0.2585, 0, 0.917]], "relaxed_in": "r²SCAN", "starting_structure": "a calculated one from the Alexandria database", "slab": {"atoms": 18, "thickness_A": 17.1, "surface_cell": {"a": 4.93, "b": 6.3, "gamma": 113.0}}}, "values": {"surface_energy_J_per_m2": 0.78, "work_function_eV": 3.49, "tensile_surface_stress_averaged_over_directions_N_per_m": 1.2, "outer_atoms_move_out_from_slab_middle_A": {"In": 0.01}}, "ground_state": {"method": "r²SCAN", "program": "dft", "energy_above_hull_meV_per_atom": 6, "magnetic_order": "ferromagnetic"}, "notes_on_the_results": {"notes": ["The slab loses the crystal's weak moments, of up to 0.11 μB, so its energy is counted from the crystal without them. A run can lose moments even where they would lower its energy, so a slab with moments may be lower.", "The remaining notes are on the crystal's structure and ground state.", "DFT often gives a metal weak moments that the real one lacks, so this one's may not be real."]}, "run_times": {"this_property": ["The learned potential PET-OMat, first guess at the structure, which DFT may not use (9 atoms): 7 s on 4 vCPUs (AMD EPYC).", "The learned potential PET-OMat, screening and relaxations of candidate slabs, 3 runs (at most 96 atoms): from 36 s (1 face) to 4.4 min (15 faces) on 16 vCPUs, summing to 5.8 min.", "r²SCAN relaxation in a fixed cell, 5 runs (spin-polarised, cell with vacuum): from 55 s (18 atoms, 64 k-points, 4 steps) to 9.5 min (36 atoms, 24 k-points, 9 steps) on 16 vCPUs, summing to 20 min.", "r²SCAN single point, 9 runs: from 30 s (9 atoms, 968 k-points) to 4.0 min (18 atoms, 528 k-points, spin-polarised) on 16 vCPUs, summing to 20 min.", "Together these used 12 vCPU-hours.", "These runs were for 4 cuts of its faces together."]}}